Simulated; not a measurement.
{"formula": "K2Mo2O7", "space_group": "P-1", "property": "the electronic and static permittivities, Born charges and optical vibrations at Γ", "method": {"name": "the dielectric response, starting from the crystal as relaxed in PBE", "program": "our DFT code", "run_in": "PBE", "as_run": ["Our DFT code calculated the response to a field and the vibrations at Γ by perturbation theory in PBE, for the relaxed crystal."], "by_quantity": ["birefringence: PBE, of the electrons alone, at long wavelengths; in size", "refractive index: PBE, of the electrons alone, at long wavelengths"], "in_general": "Perturbation theory gives the electronic permittivity and, except in most magnets, the Born charges. Where it can't take the ground state's functional, another stands in. Harmonic vibrations give the ions' part. Against measurements, r²SCAN's electronic permittivity was typically 5% off (HSE06's 2%), at worst 31% high or 66% low, and the top frequency 3%. Across 120 crystals, r²SCAN's static permittivity was typically 4% off below 20, and 21% above. Our DFT code gives the electrons' response and force constants. A repeat uses VASP. Our own scripts take slopes where runs give only forces or Berry phases, impose symmetry and sum rules, find the modes, and apply Gonze and Lee's formulas."}, "notes": ["Our DFT code calculated the response to a field and the vibrations at Γ by perturbation theory in PBE, for the relaxed crystal."], "values": {"electronic_permittivity": 3.13, "static_permittivity": 12.2, "refractive_index": 1.77, "birefringence": 0.232, "lowest_optical_vibration_at_Γ_in_cm⁻¹": 41, "highest_vibration_at_Γ_without_the_longitudinal_shift_in_cm⁻¹": 913, "highest_vibration_at_Γ_with_the_longitudinal_shift_in_cm⁻¹": 924}, "structure": {"cell": {"a": 7.097, "b": 7.394, "c": 7.732, "alpha": 81.11, "beta": 69.51, "gamma": 86.05}, "sites": [["K", "2i", 0.1957, 0.3385, 0.3368], ["K", "2i", 0.2519, 0.8791, 0.0625], ["Mo", "2i", 0.2645, 0.4071, 0.7969], ["Mo", "2i", 0.3285, 0.8496, 0.5534], ["O", "2i", -0.0052, 0.5966, 0.1606], ["O", "2i", 0.1297, 0.9538, 0.713], ["O", "2i", 0.2083, 0.7158, 0.456], ["O", "2i", 0.33, 0.2698, 0.975], ["O", "2i", 0.3543, 0.6431, 0.7628], ["O", "2i", 0.3863, 0.3116, 0.5888], ["O", "2i", 0.4361, 0.0342, 0.3636]], "relaxed_in": "PBE", "starting_structure": "a measured one from the Crystallography Open Database"}, "notes_on_the_results": {"notes": ["Electronic permittivity ε∞, with the ions held: principal values of 2.72, 3.15 and 3.54, with a mean of 3.13. Well below the gap and above the vibrations, the mean gives a refractive index of 1.770, and the birefringence is 0.232.", "Born charges in e, as means over directions, with their range over an element's sites: K +1.30 to +1.37, Mo +3.77 to +4.73, O −2.02 to −1.38.", "Static permittivity, with the ions free and the cell held: principal values of 7.47, 10.5 and 18.6, with a mean of 12.2. Of the 9.06 that the ions add to the mean, 1.87 comes from the vibration at 60 cm⁻¹ (kinetic energy 57% K, 31% O and 13% Mo), 1.68 from that at 67 cm⁻¹ (73% K and 17% O) and 1.39 from that at 78 cm⁻¹ (82% K and 10% Mo). The polar vibrations' mean frequency, weighted by what each adds and taken over inverse squares, is 83 cm⁻¹.", "Optical vibrations at Γ, without the longitudinal shift, run from 41 to 913 cm⁻¹, and number 63. The lowest one's kinetic energy is 49% K, 30% O and 21% Mo, and the highest one's 90% O. With the field that a long polar wave brings, the highest frequency in any direction is 924 cm⁻¹."]}, "run_times": {"this_calculation": ["Our DFT code, PBE DFPT Γ-point phonons, permittivity and Born charges with their ground state (22 atoms, 36 k-points): 10 min on 16 vCPUs (Intel Xeon)."]}}